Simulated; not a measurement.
{"formula": "MgPd6Cu2", "space_group": "P-3m1", "property": "plasma frequency and Fermi velocity", "method": {"name": "r²SCAN", "program": "The DFT code and BoltzTraP2 26.3.1", "known_error": "In our tests on 28 metals, its plasma frequencies missed the measured ones by 13% in the median and were mostly too high, most of all in the magnets Fe and FeSn, at 1.7 and 2.6 times the measured."}, "notes": ["BoltzTraP2 interpolated the bands from 3982 irreducible k-points. The sums over the Fermi surface are at 300 K, without spin–orbit coupling. The plasma frequency is Drude's, unscreened. All electrons are taken to have one mean free path λ, which isn't calculated. Correlations that make electrons heavier are left out."], "structure": {"cell": {"a": 4.339, "c": 7.907}, "sites": [["Mg", "1a", 0, 0, 0], ["Pd", "2c", 0, 0, 0.3236], ["Pd", "2d", "1/3", "2/3", 0.1093], ["Pd", "2d", "1/3", "2/3", 0.451], ["Cu", "2d", "1/3", "2/3", 0.7763]], "relaxed_in": "r²SCAN", "starting_structure": "a calculated one from the Alexandria database"}, "values": {"plasma_frequency_eV": 4.06, "rms_fermi_velocity_1e5_m_per_s": 3.19, "resistivity_times_mean_free_path_1e-16_ohm_m2": 13.8, "lowest_plasma_frequency_eV": 3.66, "highest_plasma_frequency_eV": 4.75, "resistivity_times_mean_free_path_along_best_axis_1e-16_ohm_m2": 11.2, "resistivity_times_mean_free_path_along_worst_axis_1e-16_ohm_m2": 15.6}, "ground_state": {"method": "r²SCAN", "program": "dft", "energy_above_hull_meV_per_atom": 58, "magnetic_order": "none"}, "notes_on_the_results": {"notes": ["The plasma frequency is 3.66 eV in the ab plane and 4.75 along c, with a root mean square of 4.06. On their own k-mesh, these sums have 0.89 states per eV and atom at the Fermi level.", "The resistivity times λ is 15.6 × 10⁻¹⁶ Ω m² in the ab plane and 11.2 along c, with a harmonic mean of 13.8.", "The remaining notes are on the crystal's structure and ground state.", "Another structure of this formula, one from Alexandria in space group P4_2/mnm, lies 33 meV per atom below the crystal."]}, "run_times": {"this_property": ["r²SCAN single point with band energies (9 atoms, 405 k-points, bands at 76 k-points): 21 s on 4 vCPUs (Intel Xeon).", "r²SCAN single point with band energies, 13 runs (9 atoms, 405 k-points): from 5 s (bands at 202 k-points) to 22 s (bands at 320 k-points) on 16 vCPUs, summing to 2.4 min.", "BoltzTraP2, band interpolation and Boltzmann transport, 4 runs (9 atoms, 6 bands): from 8 s (76 irreducible k-points) to 21 s (1,419 irreducible k-points) on 4 vCPUs (Intel Xeon), summing to 50 s.", "BoltzTraP2, band interpolation and Boltzmann transport (9 atoms, 6 bands, 3,982 irreducible k-points): 79 s on 32 vCPUs (AMD EPYC).", "Together these used 85 vCPU-minutes."]}}